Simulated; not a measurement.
{"formula": "Cs2ZnMnF6", "space_group": "Fm-3m", "property": "band gap", "method": {"name": "HSE06, without phonons or spin–orbit coupling", "program": "dft"}, "notes": ["Whether the gap is direct is judged in the zone of the magnetic cell, which is twice as large as the crystal's primitive cell and folds its bands.", "Excitations within a partly filled d shell can absorb light far below this gap.", "The remaining notes are on the crystal's structure and ground state.", "r²SCAN+U can choose the wrong magnetic order, or give one to a crystal that really has none."], "caution": "The crystal's structure or ground state is in some doubt; see the notes after the results.", "structure": {"cell": {"a": 8.544}, "sites": [["Cs", "8c", 0.25, 0.25, 0.25], ["Zn", "4a", 0, 0, 0], ["Mn", "4b", 0.5, 0.5, 0.5], ["F", "24e", 0.2449, 0, 0]], "relaxed_in": "r²SCAN+U (U = 1.7 eV on Mn)", "starting_structure": "a calculated one from the Alexandria database"}, "values": {"band_gap_eV": 5.26, "gap_type": "direct", "least_direct_gap_eV": 5.26, "sizes_of_the_largest_moments_within_atomic_spheres_μB": {"Mn": 4.34}}, "ground_state": {"method": "r²SCAN+U", "program": "dft", "energy_above_hull_meV_per_atom": 22, "band_gap_eV": 4.1, "magnetic_order": "antiferromagnetic"}, "notes_on_the_results": {"notes": ["The remaining notes are on the crystal's structure and ground state.", "Another structure of this formula, one built by analogy with a form of Cs₂NiMnF₆, in space group R3m, lies 22 meV per atom below the crystal."], "on_the_method": {"known_error": "We have no test on such salts of divalent manganese, and in our tests on ten ionic halides without moments, to which it gave 4 to 6 eV, HSE06 was 1.1 to 2.6 eV narrower than the measured band gap."}}, "run_times": {"this_property": ["HSE06 single point with band energies (20 atoms, 3×3×3 k-mesh, bands at 5 k-points, spin-polarised): 74 s on 16 vCPUs (Intel Xeon)."]}}